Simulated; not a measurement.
{"formula": "LaCuSi", "space_group": "I4_1md", "property": "relaxed structure and formation energy", "method": {"name": "r²SCAN", "program": "dft", "known_error": "On alloys and other crystals with few anions or none in our tests, it missed measured formation enthalpies by 0.05 eV per atom and volumes by 1.5% on average. Its competing phases and elements may have used any of our builds. Put on one zero, their energies agreed within 0.13 meV per atom in nine of ten, but about one magnetic run in fifty ended in another state."}, "notes": ["A learned potential took the relaxation's first steps, and DFT finished it. No distortion of lower symmetry was looked for, except any that an order of spins or orbitals brings, so the crystal may be unstable against one.", "The hull is built from a list of measured and predicted phases of these elements, in the same method. Most of those were relaxed by a learned potential and then loosely by DFT, which in a few left the potential's cell as it was.", "In our tests the cohesive energies of 22 transition metals missed by 0.4 eV per atom on average, and a compound carries its elements' errors in proportion.", "The states at the Fermi level are averaged over about 0.1 eV.", "The formation energy is relative to double hcp La, fcc Cu and diamond Si."], "caution": "Some of these results are doubtful; see the notes after them.", "structure": {"cell": {"a": 4.211, "c": 14.46}, "sites": [["La", "4a", 0, 0, 0], ["Cu", "4a", 0, 0, 0.4135], ["Si", "4a", 0, 0, 0.5818]], "relaxed_in": "r²SCAN", "before_relaxation": {"source": "a calculated one from the Alexandria database", "space_group": "I4_1md", "cell": {"a": 4.207, "c": 14.521}, "sites": [["La", "4a", 0, 0, 0], ["Cu", "4a", 0, 0, 0.4139], ["Si", "4a", 0, 0, 0.582]]}}, "values": {"formation_energy_eV_per_atom": -0.647, "energy_above_hull_meV_per_atom": 22, "cohesive_energy_eV_per_atom": 4.81, "band_gap_eV": 0.0, "states_at_fermi_level_per_eV_per_atom": 0.67, "unenhanced_sommerfeld_coefficient_mJ_per_K2_per_mol_of_atoms": 1.59, "density_g_per_cm3": 5.97, "volume_Å3_per_atom": 21.37, "magnetic_order": "none", "dimensions_of_bonding": 3, "is_polar": true, "nearest_neighbours_Å": {"Cu–Si": 2.41, "La–Cu": 3.17}, "neighbours": {"La": "6 Cu (2 at 3.17 and 4 at 3.23 Å) and 6 Si (4 at 3.20 and 2 at 3.22 Å)", "Cu": "3 Si (2 at 2.41 and 1 at 2.43 Å) and 6 La (2 at 3.17 and 4 at 3.23 Å)", "Si": "3 Cu (2 at 2.41 and 1 at 2.43 Å) and 6 La (4 at 3.20 and 2 at 3.22 Å)"}, "lowest_mixture_of_other_formulas": [{"formula": "La3Cu2Si4", "space_group": "C2/m", "share_of_atoms": 0.75, "formation_energy_eV_per_atom": -0.773, "structure_is_from": "Alexandria"}, {"formula": "LaCu2", "space_group": "P6/mmm", "share_of_atoms": 0.25, "formation_energy_eV_per_atom": -0.195, "structure_is_from": "the Materials Project"}], "energy_above_that_mixture_meV_per_atom": -19}, "measured": ["Measured on LaCuSi (P63/mmc): volume 21.41 Å³/atom (diffraction)."], "notes_on_the_results": {"notes": ["The crystal lies 22 meV per atom above another structure of this formula, a measured one (COD 1542213) in space group P6_3/mmc. That structure has a formation energy of −0.669 eV per atom and 21.5 Å³ per atom, and is listed with 6 atoms in its primitive cell. On its own mesh of k-points, that structure's gap is zero in r²SCAN.", "No lower state came from starting with parallel or opposed spins."]}, "run_times": {"relaxation_and_ground_state": ["The learned potential PET-MAD, first guess at the structure, which DFT may not use (6 atoms): 12 s on 4 vCPUs (Intel Xeon).", "r²SCAN single point, 8 runs (6 atoms): from 10 s (243 k-points, light settings) to 37 s (800 k-points) on 4 vCPUs (Intel Xeon), summing to 2.7 min.", "r²SCAN single point, 2 runs (spin-polarised, light settings): 16 s (12 atoms, 144 k-points) and 29 s (24 atoms, 72 k-points) on 16 vCPUs (AMD EPYC).", "r²SCAN relaxation (6 atoms, 400 k-points, 5 steps): 42 s on 4 vCPUs (Intel Xeon).", "r²SCAN single point with band energies (6 atoms, 400 k-points, bands at 172 k-points): 57 s on 4 vCPUs (Intel Xeon).", "Together these used 30 vCPU-minutes."]}}